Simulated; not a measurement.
{"formula": "BaPuO2", "space_group": "R-3m", "property": "plasma frequency and Fermi velocity", "method": {"name": "r²SCAN+U (U = 1 eV on Pu)", "program": "The DFT code and BoltzTraP2 26.3.1", "known_error": "In our tests on 28 metals, its plasma frequencies missed the measured ones by 13% in the median and were mostly too high, most of all in the magnets Fe and FeSn, at 1.7 and 2.6 times the measured."}, "notes": ["BoltzTraP2 interpolated the bands from 410 irreducible k-points. The sums over the Fermi surface are at 300 K, without spin–orbit coupling, averaged over magnetic domains. The plasma frequency is Drude's, unscreened. All electrons are taken to have one mean free path λ, which isn't calculated. Correlations that make electrons heavier are left out.", "In reality an actinide's 5f bands are much changed by spin–orbit coupling and by correlation, which are left out, so these figures are only a rough guide wherever those bands reach the Fermi level.", "These figures depend on the U, and this method can leave a real Mott insulator metallic.", "These are the figures of the magnetic order that is given, and can change much with that order.", "The remaining notes are on the crystal's structure and ground state.", "The ground state's moments on plutonium are the spins alone, without the orbital moments that spin–orbit coupling brings. The real moments on plutonium, and their order, may be quite different, and in many such metals they vanish.", "r²SCAN+U can choose the wrong magnetic order, or give one to a crystal that really has none."], "caution": "The crystal's structure or ground state is in some doubt; see the notes after the results.", "values": {"plasma_frequency_eV": 3.33, "rms_fermi_velocity_1e5_m_per_s": 4.93, "resistivity_times_mean_free_path_1e-16_ohm_m2": 22.8, "lowest_plasma_frequency_eV": 2.43, "highest_plasma_frequency_eV": 3.7, "resistivity_times_mean_free_path_along_best_axis_1e-16_ohm_m2": 18.9, "resistivity_times_mean_free_path_along_worst_axis_1e-16_ohm_m2": 39.1}, "structure": {"cell": {"a": 3.671, "c": 18.54}, "sites": [["Ba", "3a", 0, 0, 0], ["Pu", "3b", 0, 0, 0.5], ["O", "6c", 0, 0, 0.2311]], "relaxed_in": "r²SCAN+U (U = 1 eV on Pu)", "starting_structure": "a calculated one from the Alexandria database"}, "ground_state": {"method": "r²SCAN+U", "program": "dft", "energy_above_hull_meV_per_atom": 57, "magnetic_order": "antiferromagnetic"}, "notes_on_the_results": {"notes": ["The plasma frequency is 3.70 eV in the ab plane and 2.43 along c, with a root mean square of 3.33. On their own k-mesh, these sums have 0.31 states per eV and atom at the Fermi level.", "The resistivity times λ is 18.9 × 10⁻¹⁶ Ω m² in the ab plane and 39.1 along c, with a harmonic mean of 22.8.", "The remaining notes are on the crystal's structure and ground state.", "An order of the f orbitals strains the crystal by up to 0.5%, which is averaged out in the structure that is given.", "The crystal comes out as a metal with its U, which suits insulators: a U favours moments, and an order of charges or orbitals that would open a gap can be missed."]}, "run_times": {"this_property": ["r²SCAN+U single point with band energies, 3 runs (8 atoms, 1,458 k-points, spin-polarised): from 75 s (bands at 320 k-points) to 2.4 min (bands at 410 k-points) on 16 vCPUs, summing to 6.0 min.", "BoltzTraP2, band interpolation and Boltzmann transport, 2 runs (8 atoms, 6 bands): 4 s (144 irreducible k-points) and 4 s (410 irreducible k-points) on 4 vCPUs (AMD EPYC).", "Together these used 96 vCPU-minutes."]}}